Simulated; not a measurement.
{"formula": "Ba2SiO4", "space_group": "Pnma", "property": "lattice thermal conductivity", "of": {"temperature_K": 300}, "method": {"name": "harmonic phonons by finite displacements in r²SCAN", "program": "Our DFT code for the forces and phonopy 4.13 for the interpolation, with our own scripts for the force constants and sums", "known_error": "In our tests of r²SCAN, 11 of 136 crystals with a measured structure had an imaginary mode, and in 7 crystals whose lowest mode was at 20i to 73i cm⁻¹, VASP's lay within 9 cm⁻¹ of it."}, "notes": ["The remaining notes are on the crystal's structure and ground state.", "A crystal with this formula and space group has been made, but this one began from another, predicted structure, and needn't have the same arrangement of atoms.", "The gap in r²SCAN is typically 20 to 30% too narrow, by our tests."], "caution": "Some of these results are doubtful; see the notes after them.", "structure": {"cell": {"a": 12.387, "b": 7.808, "c": 5.415}, "sites": [["Ba", "4a", 0, 0, 0], ["Ba", "4c", 0.2145, 0.25, 0.4833], ["Si", "4c", 0.3985, 0.25, 0.9365], ["O", "4c", 0.022, 0.25, 0.6811], ["O", "4c", 0.4059, 0.25, 0.2378], ["O", "8d", 0.1639, 0.5799, 0.3259]], "relaxed_in": "r²SCAN", "starting_structure": "a guess, made by putting other elements into a known structure and scaling its cell"}, "values": {"conductivity_W_per_m_K": null}, "ground_state": {"method": "r²SCAN", "program": "our DFT code", "energy_above_hull_meV_per_atom": 104, "magnetic_order": "none"}, "notes_on_the_results": {"notes": ["No conductivity was calculated, since the Boltzmann equation needs every phonon to be real.", "There are imaginary modes at 1 of the 8 wavevectors that were calculated. The lowest calculated mode is 13i cm⁻¹ at Γ. It has 92% of its kinetic energy on Ba. Ba moves furthest. So the crystal would probably distort at 0 K, unless zero-point motion prevents it. Heat can make such a structure stable, which harmonic phonons can't show.", "The remaining notes are on the crystal's structure and ground state.", "The crystal lies 104 meV per atom above another structure of this formula, one from the Materials Project in space group Pnma too but with its atoms arranged differently."]}, "run_times": {"this_property": ["Our DFT code, r²SCAN single point (28 atoms, 32 k-points): 37 s on 4 vCPUs (AMD EPYC).", "Our DFT code, r²SCAN single point, 114 runs: from 11 s (28 atoms, 32 k-points) to 31 s (56 atoms, 16 k-points) on 16 vCPUs (AMD EPYC), summing to 40 min.", "Our DFT code, r²SCAN DFPT permittivity and Born charges with their ground state (28 atoms, 24 k-points, further k-points of its own for the field's response): 25 s on 16 vCPUs (AMD EPYC).", "phonopy, phonon spectrum and thermal properties from given force constants (28 atoms): 14 s on 4 vCPUs (Intel Xeon).", "phonopy, phonon density of states from given force constants (28 atoms): 2 s on 4 vCPUs (Intel Xeon).", "Together these used 11 vCPU-hours."]}}